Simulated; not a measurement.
{"material": "amorphous SiO₂/largely crystalline HfO₂ with an oxide layer of 50% Sm and 50% Te", "family": "dipole layers between amorphous silica and largely crystalline hafnia", "design": {"dopant": "Sm", "codopant": "Te", "share": 50}, "added_cations_1e14_per_cm2": {"Sm": 3.63, "Te": 3.63}, "method": "Learned potentials made this structure. NEP89 quenched the two films, and PET-MAD relaxed them, and then, with every mass set to 25 u, melted the middle of the stack at 5000 K, held it at 3200 K for 4.5 ps, cooled it to 1400 K in 9 ps and then to 100 K, and relaxed it. r²SCAN in our DFT code at 500 eV (PAW, Γ point, dipole correction) then relaxed it for up to 12 steps, towards 0.12 eV/Å. Atoms tagged 0 stayed where the potentials put them, and those tagged 2 moved as one body. The undoped stacks' and crystalline oxides' values were calculated beforehand in our DFT code, with the same PAW files. A threshold shift is the vacuum step of a blank, which is the same stack with a layer of HfO₂, less this stack's. The learned potential is poor for open 4f shells, so it melted Y in place of Sm, and only the DFT relaxation tells the two apart. There Sm is trivalent, with its 4f electrons held in the core, so their levels are left out of the gap.", "check_against_measurements": "This method missed its check: for six elements, differences between mean shifts were 0.32 V off, where 0.25 was allowed and predicting no change gives 0.44. That supports a large change's direction, and not its size. The other quantities are unchecked. No measured shift was compared for Sm. No measured shift was compared for Te.", "limits": "There is no silicon channel, gate metal or fixed charge, and the layer was put at the interface by hand. The potentials have no explicit long-range electrostatics. PET-MAD's energies favour large dipoles more than r²SCAN's do, so it probably exaggerates differences between layers. The slab's free faces can set its gap. The melt's height is fixed by an assumed volume for each oxide, which the added thickness mostly repeats.", "note": "This is one small glass. Its step scatters from glass to glass by 0.6 to 1.2 V, depending on the layer, so only the mean of many is a prediction. A state's shares are as our DFT code divides it among the atoms, and another division would give other shares.", "caution": "Some of these results are doubtful; see the notes after them.", "zero_of_the_shifts": "The blank only adds HfO₂ to HfO₂, which should shift nothing, yet its vacuum step lies 0.26 ± 0.05 V from that of the stack with no layer, for an unknown cause. So the zero of these shifts is unsure by about that much, and those from the blank were mostly more negative than the measured ones.", "threshold_shift_of_all_cells_V": {"mean": -0.492, "standard_error": 0.078, "cells": 128, "mean_from_the_stack_with_no_layer": -0.228}, "r2SCAN": {"vacuum_step_hafnia_less_silica_eV": 0.151, "slab_gap_eV": 3.25, "highest_filled_state_shares": {"O": 0.95, "Si": 0.0, "Hf": 0.04, "Sm": 0.0, "Te": 0.0}, "lowest_empty_state_shares": {"O": 0.52, "Si": 0.02, "Hf": 0.02, "Sm": 0.01, "Te": 0.42}, "threshold_shift_V": -1.503, "largest_force_left_eV_per_angstrom": 0.119, "dopants": {"Sm": {"effective_coordination_number": 5.34, "oxygen_bond_angstrom": 2.318, "share_of_its_oxygens_on_Si": 0.13, "share_of_its_oxygens_on_Hf": 0.78}, "Te": {"effective_coordination_number": 3.26, "oxygen_bond_angstrom": 1.908, "share_of_its_oxygens_on_Si": 0.46, "share_of_its_oxygens_on_Hf": 0.31}}, "Si_O_Si_bridges": 45, "oxygens_on_one_Si": 7, "O_O_bonds": 0}, "structure_from_the_learned_potentials": {"cell_angstrom": [10.5, 10.5, 30.0], "elements": "O O O O Si O O Si O Si O Si O O O O O Si Si O O Si Si Si O Si O O O Si O O O Si Si O O O Si O Si O O Si O Si O O Si O O O O O Si O O O O O O Si O Si Si O O O Si O O Si O O Hf O O O O O Hf O Hf Hf O O O Hf Hf O Hf Hf O O Hf Hf O O O O O O O O O Hf O O Hf Hf O O O O O O O Hf O O O Hf Hf Hf O Hf Hf O O O Hf O O O Hf O O O Hf O Hf O Hf O O O O O O Sm Te O O Te O O O Sm O Sm O O Te Te O Sm", "tags": "1110101011001110101010100111111101010000011100000000000110011100111100011122121222121121222221111111221212212122121121211121112222122112211121221111111111111111111111", "positions_angstrom": [[2.243, 5.915, 11.628], [7.937, 8.343, 9.995], [10.066, 2.168, 12.359], [5.884, 2.443, 5.743], [3.559, 3.865, 13.459], [0.564, 1.267, 5.658], [6.4, 2.084, 12.29], [8.22, 1.629, 8.544], [8.62, 5.964, 9.622], [3.604, 5.436, 10.845], [4.979, 0.571, 7.509], [3.121, 4.092, 7.926], [6.806, 9.975, 11.837], [0.629, 9.573, 9.883], [1.032, 8.202, 12.135], [8.508, 2.124, 5.504], [9.434, 9.752, 11.812], [9.2, 8.319, 6.121], [1.472, 8.386, 9.198], [8.0, 7.351, 5.515], [5.658, 0.998, 10.025], [5.835, 0.018, 8.762], [8.024, 8.954, 11.503], [1.862, 1.843, 9.021], [3.276, 1.653, 5.875], [4.348, 7.839, 9.296], [8.511, 1.889, 10.108], [3.259, 4.81, 9.39], [10.04, 6.069, 11.889], [0.893, 6.748, 11.374], [10.045, 3.997, 10.391], [0.844, 7.008, 9.782], [7.012, 6.582, 7.792], [9.05, 5.14, 10.945], [3.934, 6.487, 6.413], [2.987, 8.603, 9.728], [9.583, 1.3, 7.74], [5.411, 6.386, 5.719], [4.66, 1.943, 6.693], [0.157, 7.94, 5.471], [6.974, 6.236, 6.19], [1.608, 0.219, 12.088], [3.043, 1.606, 10.126], [9.895, 2.441, 10.802], [1.915, 0.639, 7.929], [9.534, 1.0, 6.137], [1.792, 3.168, 8.058], [2.84, 7.321, 5.554], [8.152, 7.243, 8.752], [7.395, 0.229, 8.355], [2.162, 9.77, 5.668], [4.149, 7.168, 7.855], [7.429, 4.682, 5.872], [3.195, 5.057, 6.638], [1.643, 8.293, 6.051], [4.319, 0.346, 12.1], [4.588, 6.713, 10.469], [9.048, 9.944, 5.87], [7.467, 2.858, 7.785], [7.873, 4.484, 11.808], [4.185, 4.408, 11.962], [5.84, 0.752, 11.602], [4.41, 3.12, 7.782], [1.981, 0.748, 6.284], [2.959, 1.145, 11.677], [0.58, 1.74, 9.964], [5.476, 8.986, 9.142], [2.797, 2.372, 12.703], [7.337, 3.072, 6.177], [9.196, 7.953, 7.724], [1.437, 8.235, 7.648], [0.516, 9.626, 11.489], [6.901, 1.01, 16.918], [9.754, 5.234, 17.455], [2.225, 0.548, 24.101], [0.473, 6.947, 24.525], [1.615, 2.17, 18.292], [2.229, 9.795, 22.516], [0.045, 2.772, 15.918], [5.726, 9.802, 22.513], [9.224, 0.549, 24.099], [5.726, 7.275, 22.714], [9.137, 2.16, 20.243], [5.725, 0.552, 24.097], [7.556, 3.296, 20.89], [3.578, 5.638, 14.144], [5.725, 2.025, 22.707], [8.499, 2.239, 16.308], [7.476, 8.389, 22.997], [7.476, 4.506, 24.47], [5.725, 5.801, 24.102], [0.477, 3.134, 22.999], [3.977, 4.506, 24.473], [0.505, 8.528, 20.861], [7.686, 9.624, 17.126], [2.237, 2.652, 20.143], [5.829, 2.263, 19.331], [4.036, 8.729, 20.725], [3.225, 0.837, 20.314], [6.876, 5.676, 19.326], [0.475, 4.504, 24.47], [9.226, 7.27, 22.704], [9.253, 0.342, 16.288], [7.478, 6.949, 24.524], [7.37, 8.397, 20.732], [7.476, 3.139, 22.996], [2.225, 7.267, 22.71], [3.988, 3.345, 20.89], [3.974, 8.387, 23.0], [0.619, 3.892, 17.587], [7.476, 9.757, 24.472], [0.474, 9.754, 24.467], [0.093, 0.479, 19.968], [2.226, 2.018, 22.709], [2.09, 7.759, 15.515], [7.045, 7.735, 17.716], [3.973, 6.947, 24.529], [5.919, 7.514, 19.467], [9.227, 2.021, 22.709], [2.122, 5.209, 16.678], [4.548, 5.982, 20.145], [5.775, 4.205, 20.265], [3.975, 3.138, 22.998], [3.448, 5.66, 18.514], [9.39, 2.517, 18.28], [2.253, 9.592, 20.416], [2.225, 5.798, 24.102], [5.725, 4.553, 22.515], [3.975, 1.698, 24.525], [3.977, 9.756, 24.474], [5.448, 2.414, 17.44], [7.474, 1.699, 24.522], [9.223, 9.798, 22.514], [2.179, 9.516, 18.353], [4.027, 9.566, 17.546], [9.226, 4.547, 22.512], [0.475, 1.696, 24.528], [4.246, 7.469, 18.014], [9.204, 9.415, 20.347], [7.934, 0.555, 20.354], [9.225, 5.8, 24.096], [0.405, 2.968, 20.887], [0.476, 8.384, 22.996], [2.228, 4.546, 22.517], [7.545, 8.964, 15.21], [1.72, 0.063, 15.142], [5.737, 9.661, 18.646], [7.378, 6.157, 14.998], [1.892, 4.566, 19.164], [0.457, 0.37, 17.707], [6.693, 7.662, 14.175], [9.251, 9.289, 18.35], [7.876, 7.764, 12.632], [1.837, 5.781, 14.878], [4.683, 4.232, 18.118], [7.06, 3.603, 16.822], [4.074, 1.02, 17.251], [7.719, 5.674, 17.262], [4.32, 9.284, 15.558], [5.61, 0.366, 20.511], [4.804, 3.218, 14.278], [7.984, 2.67, 14.377], [6.74, 3.642, 13.343], [2.796, 9.172, 14.454], [2.057, 3.828, 14.28], [0.866, 1.949, 14.013]]}, "structure_after_r2SCAN": {"cell_angstrom": [10.5, 10.5, 30.0], "elements": "O O O O Si O O Si O Si O Si O O O O O Si Si O O Si Si Si O Si O O O Si O O O Si Si O O O Si O Si O O Si O Si O O Si O O O O O Si O O O O O O Si O Si Si O O O Si O O Si O O Hf O O O O O Hf O Hf Hf O O O Hf Hf O Hf Hf O O Hf Hf O O O O O O O O O Hf O O Hf Hf O O O O O O O Hf O O O Hf Hf Hf O Hf Hf O O O Hf O O O Hf O O O Hf O Hf O Hf O O O O O O Sm Te O O Te O O O Sm O Sm O O Te Te O Sm", "tags": "1110101011001110101010100111111101010000011100000000000110011100111100011122121222121121222221111111221212212122121121211121112222122112211121221111111111111111111111", "positions_angstrom": [[2.242, 5.96, 11.599], [7.934, 8.374, 9.954], [10.01, 2.186, 12.302], [5.884, 2.443, 5.743], [3.546, 3.921, 13.482], [0.564, 1.267, 5.658], [6.335, 2.201, 12.251], [8.22, 1.629, 8.544], [8.627, 5.977, 9.612], [3.6, 5.444, 10.838], [4.979, 0.571, 7.509], [3.121, 4.092, 7.926], [6.834, 10.092, 11.766], [0.638, 9.596, 9.837], [1.005, 8.241, 12.098], [8.508, 2.124, 5.504], [9.44, 9.813, 11.741], [9.2, 8.319, 6.121], [1.47, 8.385, 9.195], [8.0, 7.351, 5.515], [5.643, 1.049, 9.981], [5.835, 0.018, 8.762], [8.024, 9.036, 11.442], [1.862, 1.843, 9.021], [3.276, 1.653, 5.875], [4.35, 7.834, 9.301], [8.491, 1.922, 10.092], [3.252, 4.825, 9.38], [10.038, 6.073, 11.881], [0.879, 6.775, 11.363], [10.055, 4.021, 10.353], [0.813, 7.021, 9.768], [7.012, 6.582, 7.792], [9.059, 5.153, 10.927], [3.934, 6.487, 6.413], [2.984, 8.582, 9.736], [9.583, 1.3, 7.74], [5.411, 6.386, 5.719], [4.66, 1.943, 6.693], [0.157, 7.94, 5.471], [6.974, 6.236, 6.19], [1.617, 0.247, 12.034], [3.033, 1.659, 10.132], [9.885, 2.466, 10.758], [1.915, 0.639, 7.929], [9.534, 1.0, 6.137], [1.792, 3.168, 8.058], [2.84, 7.321, 5.554], [8.152, 7.243, 8.752], [7.395, 0.229, 8.355], [2.162, 9.77, 5.668], [4.149, 7.168, 7.855], [7.429, 4.682, 5.872], [3.195, 5.057, 6.638], [1.643, 8.293, 6.051], [4.33, 0.392, 12.066], [4.608, 6.706, 10.463], [9.048, 9.944, 5.87], [7.467, 2.858, 7.785], [7.854, 4.506, 11.744], [4.161, 4.405, 11.946], [5.836, 0.849, 11.565], [4.41, 3.12, 7.782], [1.981, 0.748, 6.284], [2.961, 1.196, 11.687], [0.56, 1.742, 9.929], [5.467, 8.992, 9.147], [2.804, 2.393, 12.736], [7.337, 3.072, 6.177], [9.196, 7.953, 7.724], [1.437, 8.235, 7.648], [0.518, 9.671, 11.44], [6.756, 1.36, 16.77], [9.683, 5.611, 17.311], [2.075, 0.901, 23.952], [0.323, 7.299, 24.376], [1.486, 2.525, 18.212], [2.079, 10.147, 22.368], [-0.054, 3.064, 15.872], [5.576, 10.155, 22.364], [9.074, 0.902, 23.95], [5.576, 7.628, 22.565], [8.988, 2.5, 20.132], [5.575, 0.904, 23.948], [7.389, 3.619, 20.738], [3.57, 5.69, 14.081], [5.575, 2.378, 22.558], [8.379, 2.553, 16.216], [7.327, 8.741, 22.848], [7.326, 4.859, 24.321], [5.575, 6.154, 23.953], [0.327, 3.487, 22.85], [3.827, 4.858, 24.324], [0.35, 8.873, 20.707], [7.508, 9.963, 16.953], [2.092, 3.032, 20.042], [5.69, 2.707, 19.04], [3.898, 9.082, 20.554], [3.023, 1.188, 20.142], [6.727, 6.061, 19.233], [0.326, 4.857, 24.321], [9.076, 7.623, 22.555], [9.102, 0.656, 16.051], [7.329, 7.301, 24.375], [7.216, 8.752, 20.577], [7.326, 3.491, 22.847], [2.076, 7.62, 22.562], [3.888, 3.653, 20.737], [3.824, 8.739, 22.852], [0.496, 4.234, 17.518], [7.326, 10.109, 24.323], [0.324, 10.107, 24.318], [-0.061, 0.809, 19.85], [2.076, 2.37, 22.56], [2.122, 7.83, 15.356], [6.858, 8.108, 17.554], [3.824, 7.3, 24.38], [5.742, 7.888, 19.341], [9.077, 2.373, 22.56], [2.004, 5.416, 16.521], [4.382, 6.32, 19.98], [5.638, 4.554, 20.099], [3.825, 3.49, 22.85], [3.309, 6.034, 18.344], [9.224, 2.878, 18.164], [2.095, 9.929, 20.277], [2.075, 6.15, 23.953], [5.575, 4.906, 22.366], [3.825, 2.05, 24.376], [3.827, 10.108, 24.325], [5.266, 2.815, 17.144], [7.325, 2.052, 24.373], [9.073, 10.151, 22.365], [2.07, 9.802, 18.223], [3.901, 9.926, 17.407], [9.077, 4.9, 22.364], [0.326, 2.048, 24.379], [4.103, 7.835, 17.871], [9.044, 9.756, 20.21], [7.799, 0.906, 20.222], [9.075, 6.153, 23.947], [0.246, 3.329, 20.744], [0.327, 8.736, 22.847], [2.078, 4.899, 22.368], [7.416, 9.227, 15.031], [1.652, 0.073, 15.084], [5.603, 10.023, 18.471], [7.143, 6.416, 14.839], [1.781, 4.923, 19.047], [0.339, 0.68, 17.559], [6.547, 7.936, 14.025], [9.05, 9.67, 18.202], [7.826, 7.868, 12.566], [1.796, 5.898, 14.712], [4.547, 4.649, 17.84], [6.916, 3.927, 16.54], [3.922, 1.361, 17.008], [7.587, 6.014, 17.132], [4.272, 9.502, 15.439], [5.434, 0.812, 20.362], [4.783, 3.299, 14.342], [8.013, 2.93, 14.219], [6.687, 3.799, 13.258], [2.779, 9.271, 14.341], [2.007, 3.936, 14.211], [0.747, 2.014, 14.056]]}, "notes_on_the_results": {"known_limit": "Where our DFT code holds a lanthanide's 4f shell in the core, it uses pslibrary's PAW files with an added f projector. That projector was set by agreement with VASP, so a repeat in VASP isn't wholly independent. "}, "run_times": ["melt and quench of 2 cells with the learned potential PET-MAD, 64 runs (166 atoms): 2,149 to 7,914 s each on 4 vCPUs (AMD EPYC, Intel Xeon).", "r²SCAN relaxation in our DFT code, 128 runs (166 atoms): 129 to 959 s each on 16 vCPUs (AMD EPYC, Intel Xeon).", "HSE06 single point in our DFT code, 4 runs (166 atoms): 522 to 1,186 s each on 16 vCPUs (AMD EPYC, Intel Xeon)."]}